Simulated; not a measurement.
{"formula": "TcBr4", "space_group": "P2/c", "property": "band gap", "method": {"name": "HSE06, without phonons or spin–orbit coupling", "program": "dft", "known_error": "In our one test on a magnet of a 4d or 5d metal HSE06's gap was about 2 eV wider than the measured one, and in 44 magnetic insulators of 3d metals it missed by 0.7 eV on average."}, "notes": ["Whether the gap is direct is judged in the zone of the magnetic cell, which is twice as large as the crystal's primitive cell and folds its bands.", "The remaining notes are on the crystal's structure and ground state.", "r²SCAN+rVV10 can choose the wrong magnetic order, or give one to a crystal that really has none."], "structure": {"cell": {"a": 6.429, "b": 7.433, "c": 6.347, "beta": 108.59}, "sites": [["Tc", "2e", 0, 0.1417, 0.25], ["Br", "4g", 0.2331, 0.1176, 0.9959], ["Br", "4g", 0.2478, 0.3614, 0.4744]], "relaxed_in": "r²SCAN+rVV10", "starting_structure": "a calculated one from the Open Quantum Materials Database"}, "values": {"band_gap_eV": 2.22, "gap_type": "indirect", "least_direct_gap_eV": 2.26}, "ground_state": {"method": "r²SCAN+rVV10", "program": "dft", "energy_above_hull_meV_per_atom": 0, "band_gap_eV": 1.33, "magnetic_order": "antiferromagnetic"}, "run_times": {"this_property": ["HSE06 single point with band energies (20 atoms, 18 k-points, bands at 6 k-points, spin-polarised): 44 s on 32 vCPUs (Intel Xeon)."]}}